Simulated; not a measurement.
{"formula": "Ba2InO3F", "space_group": "P4/nmm", "property": "point defect", "of": {"defect": "In on Ba's site", "site": ["Ba", "2c", 0.25, 0.25, 0.3801]}, "method": {"name": "HSE06 supercell at one k-point, with the atoms held where r²SCAN left them after a search in PBEsol, and corrected for its size", "program": "VASP 6.6.1, with our DFT code for the band gap and the permittivities, and pydefect 0.10.1 for the correction"}, "notes": ["Only the nearest neighbours are listed, so longer bonds may be left out.", "The remaining notes are on the crystal's structure and ground state.", "The gap in r²SCAN is typically 20 to 30% too narrow, by our tests."], "caution": "Some of these results are doubtful; see the notes after them.", "structure": {"origin_choice": 2, "cell": {"a": 4.178, "c": 13.923}, "sites": [["Ba", "2c", 0.25, 0.25, 0.1021], ["Ba", "2c", 0.25, 0.25, 0.3801], ["In", "2c", 0.25, 0.25, 0.7663], ["O", "2c", 0.25, 0.25, 0.9179], ["O", "4f", 0.75, 0.25, 0.2591], ["F", "2c", 0.25, 0.25, 0.5743]], "relaxed_in": "r²SCAN", "starting_structure": "a calculated one from the Materials Project"}, "values": {"host_band_gap_eV": 3.62, "stable_charges": [1, -1], "transition_levels": [{"charges": "+1/-1", "above_valence_band_eV": 2.24, "below_conduction_band_eV": 1.39}]}, "ground_state": {"method": "r²SCAN", "program": "our DFT code", "energy_above_hull_meV_per_atom": 0, "magnetic_order": "none"}, "notes_on_the_results": {"notes": ["Charges from +1 to −1 were calculated, in a supercell of 112 atoms whose images lie 11.8 Å apart. There, at one mean-value k-point, away from Γ, VASP relaxed 13 defect structures with PBEsol, and then, with r²SCAN, the best at each charge that the defect held. A relaxation stops, often at its first step in the second functional, once it is predicted to gain under 4 meV more in the first or 8 meV in the second, and that gain is counted. One that runs out of steps may have up to 50 meV left. The size correction (after Kumagai and Oba) uses a static permittivity of 15 to 23 by axis. Of two sites it is on the one that is lowest at a charge of +1, by 0.20 eV in PBEsol. Its other charges were started only there, and on another site its levels may differ.", "VASP then ran HSE06 on three of the defect's structures and on the perfect cell, with the atoms held. Those are the states that were stable in r²SCAN or might become so, and the hybrid hasn't tested any other charge. The valence-band top is the perfect cell's highest level, moved by r²SCAN's step from its k-point to the true top, and the gap of 3.6 eV is HSE06's by our DFT code.", "As the Fermi level rises through the gap, the defect's charge goes from +1 to −1. (+1/−1) lies 2.24 eV above the valence-band top and 1.39 eV below the conduction-band bottom. It takes more than one electron at once (negative U), and there the charge 0 lies 0.18 eV higher.", "Counting from the valence-band top, the study from r²SCAN's energies, in the same gap, has (+1/−1) at 2.15 eV.", "At a charge of +1, it has 1 F at 2.09 Å and 4 O at 2.14 Å, where Ba had 4 O at 2.68 Å and 5 F at 2.70 to 3.02 Å (of which 4 F are now 3.43 Å away), and lies 0.5 Å off the site, and one F atom has moved 1.1 Å towards the defect's site. At a charge of −1, it has 4 O at 2.43 Å, where Ba had 4 O at 2.68 Å and 5 F at 2.70 to 3.02 Å (of which 5 F are now 3.36 to 3.44 Å away), and lies 0.3 Å off the site.", "HSE06 often makes so wide a gap too narrow, by a few tenths of an eV or, in the widest, by over 2 eV, so levels may lie further from one edge or both than is given, and one just inside the true gap may be missed."], "on_the_method": {"known_error": "This sort of defect wasn't checked systematically, but donors' levels deeper than 0.1 eV were 0.3 eV from measured ones on average, and anion vacancies' 0.5 eV."}}, "run_times": {"this_property": ["Our DFT code, r²SCAN single point (14 atoms, 36 k-points): 6 s on 4 vCPUs (AMD EPYC).", "Our DFT code, HSE06 single point with band energies (14 atoms, 36 k-points, bands at 1 k-point): 43 s on 16 vCPUs (AMD EPYC).", "Our DFT code, r²SCAN single point with band energies (14 atoms, 147 k-points, bands at 4 k-points): 11 s on 4 vCPUs (AMD EPYC).", "Our DFT code, r²SCAN DFPT Γ-point phonons, permittivity and Born charges with their ground state (14 atoms, 36 k-points, further k-points of its own for the field's response): 23 s on 16 vCPUs (AMD EPYC).", "pydefect, finite-size charge corrections, 14 runs: 2 to 3 s each on 4 vCPUs (AMD EPYC), summing to 34 s.", "Its runs, timed or not, include those on the perfect crystal, and the semilocal search for the defect's structures."]}}